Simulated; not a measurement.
{"formula": "BeSe", "space_group": "P6_3mc", "property": "band gap", "method": {"name": "HSE06, without phonons or spin–orbit coupling, but for the values that name the coupling", "program": "dft"}, "notes": ["The change that spin–orbit coupling makes to the gap is from HSE06 made self-consistent with it."], "structure": {"cell": {"a": 3.64, "c": 6.004}, "sites": [["Be", "2b", "1/3", "2/3", 0], ["Se", "2b", "1/3", "2/3", 0.3738]], "relaxed_in": "r²SCAN", "starting_structure": "a calculated one from the Alexandria database"}, "values": {"band_gap_eV": 4.12, "gap_type": "indirect", "valence_top_at": "Γ", "conduction_bottom_at": "K", "least_direct_gap_eV": 4.98, "least_direct_gap_at": "Γ", "band_gap_with_spin_orbit_eV": 3.96, "least_direct_gap_with_spin_orbit_eV": 4.82}, "measured": ["Measured on BeSe (adamantine, F-43m): band gap 4.3 eV (300 K).", "Measured on BeSe (F-43m): band gap 4.2 eV.", "Measured on BeSe (F-43m): band gap 4.0 eV.", "Measured on BeSe (zincblende, F-43m): smallest direct gap 5.5 eV (direct gap at zone centre)."], "ground_state": {"method": "r²SCAN", "program": "dft", "energy_above_hull_meV_per_atom": 7, "band_gap_eV": 3.71, "magnetic_order": "none"}, "notes_on_the_results": {"notes": ["The remaining notes are on the crystal's structure and ground state.", "The crystal lies 7 meV per atom above another structure of this formula, one from the Materials Project in space group F-43m."], "on_the_method": {"known_error": "In our tests on crystals other than halides to which it gave 4 to 6 eV, HSE06 missed 14 measured band gaps by 0.4 eV on average, nearly always too narrow, and 28 edges of absorption by as much, either way."}}, "run_times": {"this_property": ["HSE06 single point with band energies (4 atoms, 75 k-points, bands at 5 k-points): 7 s on 16 vCPUs (AMD EPYC).", "r²SCAN+SOC single point with band energies (4 atoms, 144 k-points, with a search for the band edges over many further k-points): 8 s on 4 vCPUs (AMD EPYC).", "HSE06+SOC single point with band energies, 2 runs (4 atoms, 75 k-points, bands at 1 k-point): 24 to 35 s each on 16 vCPUs (AMD EPYC).", "Together these used 18 vCPU-minutes."]}}